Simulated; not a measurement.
{"formula": "Bi3TiNbO9", "space_group": "P2_1", "property": "lattice thermal conductivity", "of": {"temperature_K": 300}, "method": {"name": "the phonons' Boltzmann equation with three-phonon, four-phonon and isotope scattering, and wave-like tunnelling between branches, on forces from r²SCAN", "program": "The DFT code, phono3py 4.13 and FourPhonon 1.3, with our own scripts for the force constants", "known_error": "In our tests near 300 K, some in PBEsol, crystals that were too anharmonic for this method or had imaginary modes came out at 0.3 to 4 times the measured value."}, "notes": ["The crystal is taken as perfectly ordered, and any mixing of its elements on one kind of site, as in a solid solution, would usually lower the conductivity, and greatly if their masses differ widely.", "An element's sites are numbered in the order in which the structure lists them.", "Wavevectors q are in the reciprocal axes of the conventional cell.", "The vibrations are calculated without spin–orbit coupling, which can shift them with such heavy atoms.", "The remaining notes are on the crystal's structure and ground state.", "With spin–orbit coupling a gap in r²SCAN is usually too narrow, so it needn't be nearer the real one than the gap without."], "caution": "Some of these results are doubtful; see the notes after them.", "values": {"conductivity_W_per_m_K": null}, "structure": {"cell": {"a": 5.398, "b": 5.459, "c": 12.936, "beta": 101.56}, "sites": [["Bi", "2a", 0.0239, -0.0077, 0.1], ["Bi", "2a", 0.2587, 1, 0.4989], ["Bi", "2a", 0.43, 0.9779, 0.8978], ["Ti", "2a", 0.333, 0.5506, 0.6745], ["Nb", "2a", 0.1662, 0.5527, 0.3247], ["O", "2a", 0.0331, 0.5564, 0.1819], ["O", "2a", 0.0304, 0.7925, 0.6309], ["O", "2a", 0.0959, 0.2942, 0.6327], ["O", "2a", 0.2386, 0.7611, -0.0006], ["O", "2a", 0.2602, 0.2611, -0.0001], ["O", "2a", 0.3257, 0.5961, 0.4998], ["O", "2a", 0.3404, 0.5723, 0.8134], ["O", "2a", 0.3676, 0.8733, 0.33], ["O", "2a", 0.4708, 0.3715, 0.3302]], "relaxed_in": "r²SCAN", "starting_structure": "a calculated one from the Materials Project"}, "ground_state": {"method": "r²SCAN", "program": "dft", "energy_above_hull_meV_per_atom": 0, "magnetic_order": "none"}, "notes_on_the_results": {"notes": ["The conductivity isn't settled, since at 300 K the calculated widths of its phonons are on average 10.8% of their frequencies, and we trust this perturbation theory only up to 8%. Without four-phonon scattering, whose calculated rates are unsure once they are so high, the mean width would be 7.2%. The fitted force constants give no imaginary phonon.", "The solution itself came to 1.14 W/(m K), as a mean over directions. That and the figures below may be far off, and count as no values. In our tests, crystals that were too anharmonic mostly came out at 0.4 to 0.9 times their measured conductivities, but CuI at 4 times. The force constants were fitted to the forces in 142 randomly displaced supercells, with Born charges found by perturbation theory with r²SCAN.", "By direction, the solution came to 1.30 W/(m K) along a, 1.30 along b and 0.86 along c, and its principal values are 0.84, 1.30 and 1.30. The lowest lies 3° from the normal to a and b.", "The heat capacity is 2.51 MJ/(m³ K). In displacements as large as classical thermal motion's, the cubic forces are 14% of the harmonic ones. The strongest bonds set that figure, which says little of a loosely held atom. Over all the modes, most of which carry little heat, the phonons' widths are on average 10.8% of their frequencies, and would be 7.2% without four-phonon scattering. Four-phonon collisions make 25% of the scattering of those that carry the heat.", "Half of the heat is carried by phonons below 80 cm⁻¹, and nine tenths below 489, in a spectrum that reaches 826. Half is carried by free paths of over 0.66 nm, in modes that hold 3.9% of the heat capacity. Half is carried by phonons that are faster than 1.7 km/s, and half by those that live longer than 0.62 ps. These medians follow whichever modes still carry the heat, so more scattering can raise them.", "By frequency, in steps of 100 cm⁻¹ from zero, the shares of the heat are 52, 11, 11, 9, 8, 3 and 3%, with 3% above 700. By branch, counted from the lowest at each wavevector, the first 6 carry 18, 19, 4, 1, 2 and 1%, and the other 78 together 55%.", "These are the 8 modes with the largest shares of the heat on this mesh of 243 wavevectors, each with its number of equivalent wavevectors, its frequency, speed and lifetime, and their joint share: branch 2 at q = (1/9, 0, 0), ×2, 20 cm⁻¹, 2.6 km/s, 12 ps, 3.8%; branch 2 at q = (0, 1/9, 0), ×2, 18 cm⁻¹, 2.5 km/s, 12 ps, 3.2%; branch 1 at q = (0, 1/9, 1/3), ×4, 24 cm⁻¹, 2.0 km/s, 8.0 ps, 3.1%; branch 2 at q = (1/9, 1/9, 0), ×4, 27 cm⁻¹, 2.2 km/s, 7.6 ps, 2.9%; branch 1 at q = (1/9, 0, 0), ×2, 18 cm⁻¹, 2.5 km/s, 9.0 ps, 2.4%; branch 1 at q = (1/9, 1/9, 0), ×4, 25 cm⁻¹, 2.2 km/s, 5.4 ps, 2.2%; branch 1 at q = (1/9, 0, −1/3), ×2, 20 cm⁻¹, 1.9 km/s, 9.9 ps, 2.0%; branch 2 at q = (0, 0, 1/3), ×2, 22 cm⁻¹, 2.0 km/s, 7.6 ps, 2.0%. The modes nearest Γ also stand for the longer waves that the mesh misses, so their shares, and those of the lowest frequencies, depend on the mesh. The four-phonon rates are sampled at random, so the lifetime and share of a mode that is scattered mostly that way can be far off.", "It would be 17% higher without four-phonon scattering, the same with one isotope of each element, and the same by relaxation times, which treat every collision as resisting the flow. Tunnelling between modes gives 71% of it, or 0.81 W/(m K), which is left out of the shares of the heat above. Our own correction for the longest sound waves, which phono3py's mesh samples poorly, gives 4% of the conductivity. In grains of 100 nm, whose walls scatter every phonon, it is 1.12 W/(m K), or 98% as much. That includes 0.81 W/(m K) of tunnelling, which was calculated again with the walls' scattering added to the modes' widths. Of the heat in those grains, tunnelling aside, half is carried below 117 cm⁻¹ and nine tenths below 499, and the lowest three branches carry 37%. With tunnelling, the conductivity within such a grain is 1.27 W/(m K) along a, 1.28 along b and 0.85 along c. Tunnelling isn't calculated again for the mean values without four-phonon scattering and with one isotope of each element, but is held at 0.81 W/(m K).", "By the fitted force constants, the lowest optical mode at Γ is 40 cm⁻¹, moving the atoms mostly along b, with 82% of its kinetic energy on Bi (39% on Bi3 and 25% on Bi2); and the lowest mode of the waves that double the cell, at q = (0, 0, 1/2), is 26 cm⁻¹, moving the atoms mostly along b, with 92% of its kinetic energy on Bi (46% on Bi3 and 43% on Bi1). Under 40 cm⁻¹ the fit can be off by tens of cm⁻¹, and can hide a weak instability. A mode can be low because its atoms are heavy, so these shares needn't show which atom is held most loosely.", "At 300 K its phonons are strongly damped. Heat then also shifts their frequencies, which is left out, and can change the value by a third or more.", "A separate calculation of its harmonic spectrum, by frozen waves, found no imaginary mode at its own wavevectors.", "The remaining notes are on the crystal's structure and ground state.", "Without spin–orbit coupling, a wide gap in r²SCAN of an oxide of Bi is typically within about 10% of the measured edge of absorption."]}, "run_times": {"this_property": ["Drawing of randomly displaced supercells: 5 s on 4 vCPUs (AMD EPYC).", "r²SCAN single point, 118 runs: from 6 s (84 atoms, 3 k-points) to 92 s (140 atoms, 2×2×2 k-mesh) on 16 vCPUs, summing to 42 min.", "r²SCAN single point, 28 runs (84 atoms, 2 k-points): 30 to 41 s each on 4 vCPUs (Intel Xeon), summing to 17 min.", "r²SCAN DFPT permittivity and Born charges with their ground state (28 atoms, 30 k-points, further k-points of its own for the field's response): 85 s on 16 vCPUs (Intel Xeon).", "phono3py and FourPhonon, phonon Boltzmann transport with three-phonon scattering and randomly sampled four-phonon processes, after a fit of force constants to given forces (28 atoms, 243 three-phonon q-points): 24 min on 32 vCPUs (Intel Xeon).", "Together these used 25 vCPU-hours."]}}